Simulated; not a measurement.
{"formula": "CeErTe3", "space_group": "Cmcm", "property": "band gap", "method": {"name": "HSE06, without phonons or spin–orbit coupling", "program": "our DFT code", "known_error": "We have no test on such magnets, and in our tests on 44 magnetic insulators of 3d metals HSE06 missed the measured gap by 0.7 eV on average."}, "notes": ["Spin–orbit coupling, which is left out, may narrow or close this gap.", "In our tests on 257 tellurides, it took 0.2 eV off the gap in the median, and up to 0.6.", "Real 4f levels can lie within the gap, and absorb light below it.", "HSE06 with spin–orbit coupling isn't set up here for magnets.", "Coordinates of k are in the reciprocal axes of the conventional cell.", "The remaining notes are on the crystal's structure and ground state.", "Er is calculated as trivalent, with its 4f electrons held in the core, so their moment and levels are left out. Its PAW file is pslibrary's, regenerated with an added f projector that was set by agreement with VASP.", "r²SCAN leaves the 4f electron of trivalent Ce at the Fermi level, which can make an insulator a metal. A partly filled 4f shell has several states in r²SCAN, and a calculation can end in one that is up to 0.1 eV per atom above the lowest.", "r²SCAN+rVV10 can choose the wrong magnetic order, or give one to a crystal that really has none."], "caution": "Some of these results are doubtful; see the notes after them.", "values": {"band_gap_eV": 0.48, "gap_type": "indirect", "valence_top_at": "Γ", "conduction_bottom_at": "zone-boundary point k = (0, 1, 0)", "least_direct_gap_eV": 1.11, "least_direct_gap_at": "zone-boundary point k = (0, 1, 0)", "band_gap_with_spin_orbit_eV": null}, "structure": {"cell": {"a": 4.309, "b": 14.09, "c": 10.753}, "sites": [["Ce", "4c", 0, 0.2498, 0.25], ["Er", "4a", 0, 0, 0], ["Te", "4c", 0, 0.9135, 0.25], ["Te", "8f", 0, 0.3556, 0.5626]], "relaxed_in": "r²SCAN+rVV10", "starting_structure": "a calculated one from the Open Quantum Materials Database"}, "ground_state": {"method": "r²SCAN+rVV10", "program": "our DFT code", "energy_above_hull_meV_per_atom": 7, "band_gap_eV": 0.24, "magnetic_order_without_the_4f_moments_of_Er": "antiferromagnetic", "kind_of_order_is_decided_in_this_method": false}, "notes_on_the_results": {"notes": ["HSE06's state is the lower of two that were found with the d or f orbitals filled differently, by 1 meV per atom.", "The remaining notes are on the crystal's structure and ground state.", "The magnetic order is undecided, since the lowest states are too close to rank with confidence.", "The gap depends on the order: in r²SCAN+rVV10 and on the same k-points, another state, with a net moment of 1.0 μB per formula unit, has a gap that is 0.07 eV narrower.", "A distortion to a lower symmetry shifts atoms by up to 0.02 Å, which is averaged out in the structure that is given."]}, "run_times": {"this_property": ["Our DFT code, HSE06 single point with band energies, 2 runs (10 atoms, 24 k-points, bands at 4 k-points, spin-polarised): 11 to 31 min each on 16 vCPUs (Intel Xeon).", "Our DFT code, PBEsol+U single point, 3 runs (10 atoms, 8 k-points, spin-polarised): 11 to 75 s each on 4 vCPUs (AMD EPYC), summing to 1.7 min.", "Our DFT code, PBEsol+U search for the lowest filling of the orbitals (10 atoms, 8 k-points, spin-polarised, light settings): 20 s on 4 vCPUs (AMD EPYC).", "Together these used 11 vCPU-hours."]}}